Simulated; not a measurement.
{"formula": "Mg3Zn2Ga9", "space_group": "Immm", "property": "Bader charges", "method": {"name": "r²SCAN, with Bader's analysis of the density", "program": "our DFT code", "known_error": "In our tests on over 100 crystals, our DFT code's and VASP's mean charges of an element differed by 0.01 e in the median, and by about 0.3 e at most, in perchlorates, where our DFT code's match a calculation with all the electrons."}, "notes": ["Sites are numbered by element in the order of the structure's list, and are given only where an element's atoms differ by 0.05 e or more.", "A Bader charge is not an oxidation state: in a salt it's usually smaller, and in an alloy it also counts how the atoms share the space.", "Our own script averages the atoms' charges, and gives any maximum of the density on a bond between two like atoms of a non-metal or metalloid to those atoms.", "Electrons between the atoms, as in an electride, count as an atom's unless the density has a maximum there."], "structure": {"cell": {"a": 4.07, "b": 10.196, "c": 11.987}, "sites": [["Mg", "2a", 0, 0, 0], ["Mg", "4i", 0, 0, 0.3049], ["Zn", "4h", 0, 0.1871, 0.5], ["Ga", "2d", 0.5, 0, 0.5], ["Ga", "8l", 0, 0.2889, 0.1454], ["Ga", "8l", 0, 0.3762, 0.3496]], "relaxed_in": "r²SCAN", "starting_structure": "a calculated one from the Alexandria database"}, "values": {"mean_charges_e": {"Mg": 1.55, "Zn": -0.15, "Ga": -0.48}, "charges_of_unlike_sites_e": {"Ga1": -0.44, "Ga2": -0.3, "Ga3": -0.68}, "mean_basin_volumes_Å3": {"Mg": 7.3, "Zn": 16.7, "Ga": 21.5}}, "ground_state": {"method": "r²SCAN", "program": "our DFT code", "energy_above_hull_meV_per_atom": 64, "magnetic_order": "none"}, "run_times": {"this_property": ["Our DFT code, r²SCAN single point with Bader charges (14 atoms, 375 k-points): 20 s on 16 vCPUs (AMD EPYC)."]}}